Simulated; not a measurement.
{"formula": "TlFe2SnO6", "space_group": "P1", "property": "relaxed structure and formation energy", "method": {"name": "r²SCAN+U (U = 2.5 eV on Fe)", "program": "our DFT code", "known_error": "On oxides and halides with a U in our tests, it missed measured formation enthalpies by 0.03 eV per atom and volumes by 1% on average. Its competing phases and elements may have used any of our builds. Put on one zero, their energies agreed within 0.13 meV per atom in nine of ten, but about one magnetic run in fifty ended in another state."}, "notes": ["A learned potential took the relaxation's first steps, and DFT finished it. No distortion of lower symmetry was looked for, except any that an order of spins or orbitals brings, so the crystal may be unstable against one.", "The values with spin–orbit coupling rest on a further run, with no atom moved and the spins started along c. All the others leave it out. In our tests on six compounds, our DFT code and VASP differed by 0.01 eV per atom on average in the coupling's effect on the formation energy.", "The hull is built from a list of measured and predicted phases of these elements, in the same method. Most of those were relaxed by a learned potential and then loosely by DFT, which in a few left the potential's cell as it was.", "The energies of the metals with a U, and of O₂, F₂ and Cl₂, each have a shift that is fitted to measured formation enthalpies.", "A label such as Fe1 counts that element's sites, in the structure's order.", "The formation energy is relative to hcp Tl, Fe's fitted energy, grey Sn and O₂'s fitted energy.", "Our list of phases has no other structure of this formula, so none was compared.", "r²SCAN+U can choose the wrong magnetic order, or give one to a crystal that really has none."], "caution": "Some of these results are doubtful; see the notes after them.", "values": {"formation_energy_eV_per_atom": -1.485, "energy_above_hull_meV_per_atom": 125, "band_gap_eV": 0.0, "states_at_fermi_level_per_eV_per_atom": 0.05, "unenhanced_sommerfeld_coefficient_mJ_per_K2_per_mol_of_atoms": 0.11, "density_g_per_cm3": 7.46, "volume_Å3_per_atom": 11.81, "magnetic_order": "ferrimagnetic", "kind_of_order_is_decided_in_this_method": true, "net_moment_μB_per_formula_unit": 0.99, "formation_energy_with_spin_orbit_eV_per_atom": -1.473, "band_gap_with_spin_orbit_eV": 0.0, "states_at_fermi_level_with_spin_orbit_per_eV_per_atom": 0.05, "dimensions_of_bonding": 3, "is_polar": true, "nearest_neighbours_Å": {"Fe–O": 1.98, "Sn–O": 2.04, "Tl–O": 2.16}, "neighbours": {"Tl": "6 O at 2.16 to 2.49 Å", "Fe1": "6 O at 2.01 to 2.27 Å [FeO₆ octahedron, uneven bonds, angles 81 to 101°]", "Fe2": "6 O at 1.98 to 2.14 Å [FeO₆ octahedron, angles 76 to 102°]", "Sn": "6 O at 2.04 to 2.14 Å [SnO₆ octahedron, angles 76 to 105°]", "O1": "2 Fe at 1.98 and 2.27 Å, 1 Sn at 2.04 Å and 1 Tl at 2.41 Å", "O2, O3 and O6": "2 Fe at 2.01 to 2.14 Å, 1 Sn at 2.11 to 2.14 Å and 1 Tl at 2.16 to 2.19 Å", "O4 and O5": "2 Fe at 1.98 to 2.22 Å, 1 Sn at 2.05 to 2.06 Å and 1 Tl at 2.46 to 2.49 Å"}, "shortest_distances_of_other_pairs_Å": {"Fe–Sn": 2.99, "Tl–Fe": 3.1, "Tl–Sn": 3.72, "Fe–Fe": 3.79}, "lowest_mixture_of_other_formulas": [{"formula": "Fe2O3", "space_group": "R-3c", "share_of_atoms": 0.5, "formation_energy_eV_per_atom": -1.703, "structure_is_from": "the Materials Project"}, {"formula": "SnO2", "space_group": "P4_2/mnm", "share_of_atoms": 0.217, "formation_energy_eV_per_atom": -1.968, "structure_is_from": "the Materials Project"}, {"formula": "Tl2SnO3", "space_group": "Pnma", "share_of_atoms": 0.145, "formation_energy_eV_per_atom": -1.368, "structure_is_from": "the Materials Project"}, {"formula": "Tl15SnO24", "space_group": "R-3", "share_of_atoms": 0.138, "formation_energy_eV_per_atom": -0.965, "structure_is_by_analogy": true}], "energy_above_that_mixture_meV_per_atom": 125}, "structure": {"cell": {"a": 5.339, "b": 5.394, "c": 5.621, "alpha": 91.35, "beta": 117.68, "gamma": 119.36}, "sites": [["Tl", "1a", 0, 0, 0], ["Fe", "1a", 0.4345, 0.2114, 0.6592], ["Fe", "1a", 0.4516, 0.7234, 0.1798], ["Sn", "1a", 0.0278, 0.5127, 0.5457], ["O", "1a", 0.2524, 0.4473, 0.3618], ["O", "1a", 0.2696, 0.3493, 0.8558], ["O", "1a", 0.5046, 0.9109, 0.8633], ["O", "1a", 0.558, 0.1096, 0.3736], ["O", "1a", 0.9123, 0.7988, 0.3689], ["O", "1a", 0.9473, 0.589, 0.8663]], "relaxed_in": "r²SCAN+U (U = 2.5 eV on Fe)", "before_relaxation": {"source": "a calculated one from the Alexandria database", "space_group": "P1", "cell": {"a": 5.43, "b": 5.47, "c": 5.703, "alpha": 91.04, "beta": 117.85, "gamma": 119.55}, "sites": [["Tl", "1a", 0, 0, 0], ["Fe", "1a", 0.4365, 0.2139, 0.659], ["Fe", "1a", 0.4448, 0.7206, 0.1687], ["Sn", "1a", 0.0227, 0.5109, 0.5364], ["O", "1a", 0.2491, 0.448, 0.3546], ["O", "1a", 0.2615, 0.3473, 0.8498], ["O", "1a", 0.5017, 0.9071, 0.8561], ["O", "1a", 0.5546, 0.1067, 0.3644], ["O", "1a", 0.906, 0.7973, 0.3603], ["O", "1a", 0.9458, 0.5906, 0.8584]]}}, "notes_on_the_results": {"notes": ["The states at the Fermi level are averaged over about 0.1 eV. Its bands overlap so little that this average may be what gives it most of them, so they and the Sommerfeld coefficient are only rough.", "Through its 6 O, Tl shares a face with 1 Fe, edges with 3 Fe, and corners with 3 Fe and 6 Sn. Through its 6 O, Fe1 shares a face with 1 Tl, edges with 3 Sn, and corners with 3 Tl and 6 Fe (Fe–O–Fe 132 to 141°). Through its 6 O, Fe2 shares a face with 1 Sn, edges with 3 Tl, and corners with 6 Fe (Fe–O–Fe 132 to 141°) and 3 Sn. Through its 6 O, Sn shares a face with 1 Fe, edges with 3 Fe, and corners with 6 Tl and 3 Fe.", "Occupations of the d shells' natural orbitals, out of 1 for each spin, with U = 2.5 eV on Fe: Fe1, majority 1.00 × 2, 0.99, 0.98 × 2 and minority 0.97, 0.14, 0.09, 0.04 × 2; Fe2, majority 1.00 × 3, 0.99 × 2 and minority 0.27, 0.25, 0.10, 0.09, 0.08.", "The electrons with a U may settle in several states, and this is the lowest that a search found in this cell.", "It has no gap, as the valence and conduction bands overlap, by at least 0.14 eV.", "With spin–orbit coupling it has no gap, as the valence and conduction bands, of both spins together, overlap by at least 0.13 eV. Without it there is none, as they overlap by at least 0.14 eV. The two overlaps come from different k-points, so a change in them needn't all be the coupling's.", "The crystal comes out as a metal with its U, which suits insulators: a U favours moments, and an order of charges or orbitals that would open a gap can be missed."]}, "run_times": {"relaxation_and_ground_state": ["The learned potential PET-OMat, first guess at the structure, which DFT may not use (10 atoms): 11 s on 4 vCPUs (AMD EPYC).", "Our DFT code, r²SCAN+U single point, 6 runs (10 atoms): from 20 s (180 k-points, light settings) to 75 s (100 k-points, spin-polarised) on 4 vCPUs (Intel Xeon), summing to 4.8 min.", "Our DFT code, r²SCAN+U single point, 21 runs (spin-polarised, light settings): from 11 s (10 atoms, 180 k-points) to 56 s (20 atoms, 90 k-points) on 16 vCPUs, summing to 10 min.", "Our DFT code, r²SCAN+U search for the lowest filling of the orbitals, 2 runs (10 atoms, 3×3×3 k-mesh, spin-polarised, light settings): 38 to 99 s each on 4 vCPUs (Intel Xeon).", "Our DFT code, r²SCAN+U relaxation, 4 runs (10 atoms, spin-polarised): from 2.4 min (9×9×9 k-mesh, 2 steps) to 4.2 min (7×7×7 k-mesh, 9 steps) on 16 vCPUs (Intel Xeon), summing to 14 min.", "Our DFT code, r²SCAN+U single point with band energies, 3 runs (10 atoms, 9×9×9 k-mesh, spin-polarised): from 52 s (bands at 22 k-points) to 2.6 min (bands at 868 k-points) on 16 vCPUs (Intel Xeon), summing to 4.7 min.", "Our DFT code, r²SCAN+U single point with density of states (10 atoms, 180 k-points, 1,440-point k-mesh for the density of states, spin-polarised): 70 s on 16 vCPUs (Intel Xeon).", "Our DFT code, r²SCAN+U+SOC single point with density of states (10 atoms, 180 k-points, 1,440-point k-mesh for the density of states): 4.2 min on 16 vCPUs (Intel Xeon).", "Our DFT code, r²SCAN+U+SOC single point with band energies (10 atoms, 180 k-points, bands at 21 k-points): 2.5 min on 16 vCPUs (Intel Xeon).", "Together these used 10 vCPU-hours."]}}